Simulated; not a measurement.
{"formula": "Cr2MoO8", "space_group": "Cmm2", "property": "magnetic ordering temperature, exchange couplings and magnons", "method": {"name": "r²SCAN+U+rVV10 (U = 1 eV on Cr and 2.7 eV on Mo) fit to collinear orders' energies, with a classical Monte Carlo", "program": "The DFT code and UppASD 6.0.2", "known_error": "On oxides and fluorides with a U it was mostly too low, and came within a quarter of the measured ordering temperature for 7 of 9 in our first test but only 1 of 11 in a second, where it gave 0.1 to 2 times the measured one, and it was far too high for a ferromagnetic iodide."}, "notes": ["The couplings are from the energies of collinear orders, with the relaxed crystal held. 14 runs were made, in cells of up to 22 atoms. The k-meshes have 30 to 60 points.", "The Curie–Weiss temperature is much rougher than an ordering temperature, and can have the wrong sign where couplings compete.", "With the same couplings, quantum spins S would have mean-field and Curie–Weiss temperatures (S + 1)/S times as large as these classical ones.", "With a U the couplings and magnons may still be too strong. Classical spins order too low, which can hide that in the temperature.", "The remaining notes are on the crystal's structure and ground state.", "In our tests on oxides, the gap in r²SCAN with a U missed measured ones by 0.5 eV on average, and was about as often too wide as too narrow.", "r²SCAN+U+rVV10 can choose the wrong magnetic order, or give one to a crystal that really has none."], "caution": "Some of these results are doubtful; see the notes after them.", "structure": {"cell": {"a": 3.636, "b": 18.58, "c": 4.253}, "sites": [["Cr", "4e", 0, 0.1899, 0], ["Mo", "2a", 0, 0, 0.0661], ["O", "2a", 0, 0, 0.6685], ["O", "2b", 0, 0.5, 0.1741], ["O", "4e", 0, 0.101, 0.137], ["O", "4e", 0, 0.1872, 0.6364], ["O", "4e", 0, 0.2908, 0.0957]], "relaxed_in": "r²SCAN+U+rVV10 (U = 1 eV on Cr and 2.7 eV on Mo)", "starting_structure": "a calculated one from the Alexandria database"}, "values": {"neel_temperature_K": null}, "ground_state": {"method": "r²SCAN+U+rVV10", "program": "dft", "energy_above_hull_meV_per_atom": 122, "magnetic_order": "antiferromagnetic"}, "notes_on_the_results": {"notes": ["The fit is too poor for any of the figures below to be given as a value. Such a misfit comes from couplings of more than two spins, from orbitals that are filled differently in different orders, or from longer couplings than could be fitted.", "They are fitted to E = −Σ J e·e over pairs of unit vectors, so a positive J favours parallel spins. There are 6 couplings, out to 7.1 Å, which take in those of longer bonds. Of the couplings, 5 are too small to tell from none, and taken as none. The fit has no separate term for one bond within that reach, at 5.89 Å, so its coupling is either missing or taken in by others. The fit misses the energies by 5.4 meV per spin, where those energies span 25 meV per spin. The spins are Cr 1.0 μB, by the orders' net moments.", "The chief couplings in meV, each with the first atom's number of such neighbours: Cr–Cr +6.08 (2 at 3.64 Å).", "All of one atom's couplings add up to: Cr +12.2 meV.", "In the model this order is stable against every small turn, so no spiral, canting or other order lies lower.", "In a classical Monte Carlo (UppASD) it orders at 0.89 K, against 47 K in mean field. Its couplings of over a twentieth of the strongest join the spins only into chains. The Monte Carlo's figure then rests on what little holds the order together, and on the shape of the sample that was simulated, so it isn't given as a value. Whether and where the real crystal orders would also depend on quantum fluctuations and on the anisotropy, which is left out. The Curie–Weiss temperature is +47 K for these classical spins.", "Magnons, by UppASD's linear spin-wave theory without anisotropy: their band is 49 meV wide, and a softer mode lies below the long waves, so no speed is given for them.", "The remaining notes are on the crystal's structure and ground state.", "Another structure of this formula, one from Alexandria in space group Cm, lies 25 meV per atom below the crystal."]}, "run_times": {"this_property": ["r²SCAN+U+rVV10 single point, 8 runs (spin-polarised): from 10 s to 27 s (both of those: 11 atoms, 60 k-points) on 4 vCPUs, summing to 2.8 min.", "r²SCAN+U+rVV10 single point, 6 runs (22 atoms, spin-polarised): from 9 s (30 k-points) to 25 s (36 k-points) on 16 vCPUs, summing to 94 s.", "UppASD, classical Heisenberg Monte Carlo temperature scan with the model's ground state and spin waves (4 spins and 4 couplings per cell, supercells of some thousands of spins): 20 s on 16 vCPUs (Intel Xeon).", "Together these used 41 vCPU-minutes."]}}